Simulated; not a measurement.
{"material": "amorphous SiO₂ on Ga₂AsP", "family": "amorphous insulators on silicon, germanium and other cubic channels", "design": {"channel": "Ga2AsP", "host": "Si", "guest": null, "share": 0.5, "nitrogen": 0}, "what": "one periodic stack of amorphous SiO₂ and Ga₂AsP(001), with two interfaces", "formula": "Ga48As20O106P20Si47", "method": "A stack is periodic, with two abrupt interfaces on Ga₂AsP(001), and has no native oxide, interlayer, hydrogen or fixed charge. Both of the channel's faces end in Ga. The insulator has just enough extra anions to take the electrons of the faces' cut bonds. The channel is an unstrained, ordered cell of eight atoms, and not a random alloy. The insulator was melted and quenched between the faces by the learned potential PET-MAD, with every mass set to 25 u, under restraints that keep the channel whole, its back bonds free of anions, the anions apart and the film unpolarised. Then r²SCAN relaxed it for up to about eight steps at one k-point, with the channel's inner planes held, and lined up the two sides by the potentials at their atoms. The insulator's edges are medians over 6 cells of the glass alone, which PET-MAD quenched and r²SCAN relaxed. They are from PBE0 with 1/ε∞ of exact exchange, in one snapshot of PET-MAD's zero-point and 300 K vibrations. The channel's edges are HSE06's at r²SCAN's lattice, with the valence edge raised as spin–orbit coupling raises r²SCAN's. The code is our DFT code, but for the channel's lattice and spin–orbit shift and the glass's ε∞, which are VASP's.", "check_against_measurements": {"summary": "This method failed its check, against internal photoemission from one group on 12 channels and photoemission from seven groups on silicon. Between channels, a change in the insulator's conduction edge over the channel's valence edge was 0.68 eV off (root mean square), where 0.5 was allowed and predicting no change gives 0.70. A change of insulator was 0.69 eV off for electrons, against 0.64, and 0.87 for holes, against 0.92. Without silica, both were about twice as far off as predicting no change. Against internal photoemission, the conduction edges of insulators other than silica lay 0.5 eV too low on silicon, on average, and 0.5 eV too high on germanium. Barriers for holes were 0.7 eV too high on average, and Al₂O₃'s and HfO₂'s on silicon 0.9 to 2.3 eV too high. Nine of the alloy channels weren't compared, SiGe among them. The channel's gap, which the barrier for electrons subtracts, is unchecked, as are the density, the permittivity and the bonds.", "properties": {}}, "caveats": ["The potential feels no long-range field, and it sets where the ions near the interface end up, and so the interface's dipole. Melting eight pairs again in r²SCAN moved their mean barriers by up to 0.7 eV, and the standard errors leave that out.", "A stack has a gap if r²SCAN gives it over 0.3 eV at its one k-point. The others are averaged in, and the mean is unsound if they are the majority.", "By our own rule, a cell is partly crystallised if its cations' strongest Bragg peak is over half a perfect crystal's. Glassy ones have 0.15 to 0.4 of it, and some lie between.", "The hybrid's gaps of these glasses can miss those of real films by about 2 eV either way. Silica's is 9.9 eV against a measured 8.9 (Afanas'ev and Stesmans, 2000)."], "this_stack": {"electron_barrier_ev": 4.038, "hole_barrier_ev": 3.977, "r2scan_gap_at_one_k_point_ev": 1.94}, "mean_of_all_stacks": {"electron_barrier_ev": 3.766, "hole_barrier_ev": 4.249, "percent_with_a_gap": 90.0}, "partly_crystallised": false, "strongest_bragg_peak_of_the_cations": 0.189, "mean_atom_of_the_channel_faces": {"bonds_to_insulator_anions": 2.062, "bonds_to_insulator_cations": 0.062, "bonds_along_the_face": 0.0, "share_with_under_four_bonds": 0.125}, "largest_force_left_ev_angstrom": 0.125, "quench_ps": 13.8, "structure_from_learned_potential": {"lattice_angstrom": [[11.115, 0.0, 0.0], [0.0, 11.115, 0.0], [0.0, 0.0, 32.51]], "sites_fractional": [["Ga", 0.9686, 0.9622, 0.421], ["Ga", 0.3017, 0.2635, 0.4187], ["Ga", 0.9782, 0.4641, 0.4267], ["Ga", 0.2721, 0.8014, 0.4274], ["Ga", 0.548, 0.9907, 0.4405], ["Ga", 0.7418, 0.2554, 0.4168], ["Ga", 0.5133, 0.5455, 0.4315], ["Ga", 0.7517, 0.7605, 0.4258], ["P", 0.138, 0.3732, 0.3891], ["As", 0.3944, 0.1044, 0.384], ["P", 0.1251, 0.876, 0.3821], ["As", 0.379, 0.6472, 0.3849], ["P", 0.616, 0.3944, 0.3855], ["As", 0.8744, 0.1228, 0.3816], ["P", 0.6263, 0.8771, 0.3836], ["As", 0.8782, 0.6184, 0.387], ["Ga", 0.0094, 0.2499, 0.3421], ["Ga", 0.246, 0.0023, 0.3411], ["Ga", 0.0081, 0.7449, 0.3422], ["Ga", 0.2515, 0.5093, 0.3433], ["Ga", 0.5038, 0.2519, 0.3424], ["Ga", 0.7444, 0.0008, 0.3402], ["Ga", 0.5077, 0.7547, 0.34], ["Ga", 0.746, 0.5019, 0.3419], ["P", 0.125, 0.125, 0.2992], ["As", 0.375, 0.375, 0.2992], ["P", 0.125, 0.625, 0.2992], ["As", 0.375, 0.875, 0.2992], ["P", 0.625, 0.125, 0.2992], ["As", 0.875, 0.375, 0.2992], ["P", 0.625, 0.625, 0.2992], ["As", 0.875, 0.875, 0.2992], ["Ga", 0.0044, 0.0, 0.2564], ["Ga", 0.2456, 0.25, 0.2564], ["Ga", 0.0044, 0.5, 0.2564], ["Ga", 0.2456, 0.75, 0.2564], ["Ga", 0.5044, 0.0, 0.2564], ["Ga", 0.7456, 0.25, 0.2564], ["Ga", 0.5044, 0.5, 0.2564], ["Ga", 0.7456, 0.75, 0.2564], ["P", 0.125, 0.375, 0.2137], ["As", 0.375, 0.125, 0.2137], ["P", 0.125, 0.875, 0.2137], ["As", 0.375, 0.625, 0.2137], ["P", 0.625, 0.375, 0.2137], ["As", 0.875, 0.125, 0.2137], ["P", 0.625, 0.875, 0.2137], ["As", 0.875, 0.625, 0.2137], ["Ga", 0.0044, 0.25, 0.1709], ["Ga", 0.2456, 0.0, 0.1709], ["Ga", 0.0044, 0.75, 0.1709], ["Ga", 0.2456, 0.5, 0.1709], ["Ga", 0.5044, 0.25, 0.1709], ["Ga", 0.7456, 0.0, 0.1709], ["Ga", 0.5044, 0.75, 0.1709], ["Ga", 0.7456, 0.5, 0.1709], ["P", 0.125, 0.125, 0.1282], ["As", 0.375, 0.375, 0.1282], ["P", 0.125, 0.625, 0.1282], ["As", 0.375, 0.875, 0.1282], ["P", 0.625, 0.125, 0.1282], ["As", 0.875, 0.375, 0.1282], ["P", 0.625, 0.625, 0.1282], ["As", 0.875, 0.875, 0.1282], ["Ga", 0.0055, 0.01, 0.0847], ["Ga", 0.2491, 0.2412, 0.0855], ["Ga", 0.0037, 0.5032, 0.0849], ["Ga", 0.236, 0.757, 0.0872], ["Ga", 0.502, 0.0085, 0.0849], ["Ga", 0.7412, 0.2546, 0.0816], ["Ga", 0.5132, 0.4931, 0.0846], ["Ga", 0.7446, 0.7489, 0.0865], ["P", 0.1285, 0.3676, 0.0445], ["As", 0.3737, 0.1261, 0.0364], ["P", 0.1286, 0.8851, 0.0436], ["As", 0.3753, 0.6296, 0.0485], ["P", 0.6266, 0.382, 0.0345], ["As", 0.8872, 0.1422, 0.0411], ["P", 0.6431, 0.895, 0.0454], ["As", 0.8681, 0.6254, 0.0436], ["Ga", 0.9829, 0.2954, 0.9923], ["Ga", 0.2664, 0.9726, 0.9942], ["Ga", 0.9781, 0.7818, 0.0063], ["Ga", 0.273, 0.4747, 0.01], ["Ga", 0.4855, 0.2692, 0.9907], ["Ga", 0.7853, 0.0019, 0.9964], ["Ga", 0.4925, 0.7864, 0.0188], ["Ga", 0.7925, 0.496, 0.986], ["O", 0.7709, 0.742, 0.5078], ["O", 0.8732, 0.8768, 0.9791], ["O", 0.7115, 0.1068, 0.961], ["O", 0.9916, 0.7048, 0.8457], ["O", 0.5919, 0.6376, 0.5423], ["Si", 0.2869, 0.8, 0.8634], ["Si", 0.4112, 0.7224, 0.7843], ["O", 0.4025, 0.3979, 0.7215], ["O", 0.2644, 0.1119, 0.7535], ["Si", 0.9802, 0.6397, 0.7114], ["O", 0.0664, 0.0277, 0.4583], ["O", 0.3977, 0.4198, 0.9704], ["O", 0.4331, 0.7787, 0.6804], ["Si", 0.704, 0.7045, 0.9152], ["O", 0.4274, 0.2929, 0.8729], ["O", 0.8947, 0.111, 0.6744], ["Si", 0.3721, 0.4096, 0.8508], ["O", 0.5197, 0.1941, 0.7159], ["Si", 0.9633, 0.3844, 0.756], ["O", 0.9621, 0.9991, 0.7437], ["O", 0.1156, 0.1029, 0.6939], ["O", 0.5369, 0.6908, 0.8073], ["O", 0.3111, 0.7455, 0.8189], ["O", 0.9467, 0.8487, 0.5751], ["O", 0.0374, 0.8336, 0.9123], ["O", 0.0552, 0.2338, 0.9475], ["O", 0.6624, 0.4781, 0.8264], ["Si", 0.8607, 0.7682, 0.8412], ["Si", 0.2568, 0.1041, 0.7042], ["Si", 0.6576, 0.2257, 0.7284], ["Si", 0.4524, 0.4814, 0.7582], ["O", 0.7348, 0.4907, 0.51], ["Si", 0.1596, 0.6102, 0.6465], ["O", 0.7276, 0.0997, 0.7342], ["O", 0.9635, 0.2517, 0.7339], ["Si", 0.311, 0.1235, 0.7994], ["Si", 0.1202, 0.9534, 0.9055], ["O", 0.6021, 0.7902, 0.939], ["O", 0.6429, 0.8511, 0.5642], ["O", 0.4657, 0.1009, 0.4908], ["O", 0.5595, 0.9512, 0.7136], ["O", 0.62, 0.6391, 0.8807], ["O", 0.4047, 0.8412, 0.7565], ["O", 0.9969, 0.5019, 0.7282], ["O", 0.4291, 0.5507, 0.4792], ["Si", 0.3989, 0.7271, 0.6366], ["O", 0.0168, 0.5873, 0.9118], ["O", 0.8649, 0.3388, 0.448], ["O", 0.2288, 0.4082, 0.8457], ["Si", 0.08, 0.5159, 0.5281], ["O", 0.2345, 0.6995, 0.4681], ["O", 0.8736, 0.6428, 0.6767], ["O", 0.0975, 0.6931, 0.6112], ["O", 0.5926, 0.3042, 0.5115], ["O", 0.8349, 0.4278, 0.774], ["O", 0.3267, 0.9804, 0.6928], ["O", 0.1207, 0.471, 0.6387], ["O", 0.698, 0.4936, 0.6521], ["O", 0.5217, 0.6881, 0.6148], ["Si", 0.9186, 0.986, 0.5608], ["O", 0.4116, 0.6497, 0.9479], ["O", 0.6039, 0.9997, 0.7948], ["O", 0.8001, 0.7838, 0.8875], ["O", 0.8912, 0.8807, 0.8109], ["Si", 0.3479, 0.0146, 0.4963], ["Si", 0.0556, 0.7558, 0.5694], ["O", 0.6533, 0.3935, 0.5847], ["O", 0.2031, 0.9178, 0.8658], ["Si", 0.0144, 0.4124, 0.6112], ["O", 0.5982, 0.4955, 0.7522], ["Si", 0.8975, 0.8762, 0.7604], ["Si", 0.3563, 0.521, 0.9353], ["O", 0.2119, 0.5107, 0.952], ["O", 0.8119, 0.9773, 0.5267], ["Si", 0.3145, 0.6166, 0.4988], ["Si", 0.6926, 0.4206, 0.7817], ["Si", 0.683, 0.6248, 0.5043], ["O", 0.6221, 0.908, 0.4822], ["O", 0.3536, 0.6978, 0.5382], ["O", 0.0405, 0.0645, 0.8906], ["O", 0.3893, 0.5086, 0.8879], ["O", 0.2082, 0.6935, 0.8856], ["Si", 0.5234, 0.2304, 0.477], ["Si", 0.7536, 0.2271, 0.9372], ["Si", 0.6626, 0.3521, 0.6431], ["Si", 0.1294, 0.3122, 0.8312], ["O", 0.641, 0.2858, 0.9121], ["O", 0.0913, 0.6831, 0.9816], ["Si", 0.0899, 0.1006, 0.4989], ["Si", 0.6279, 0.715, 0.5834], ["O", 0.0352, 0.2361, 0.4947], ["Si", 0.7102, 0.8754, 0.5199], ["Si", 0.6428, 0.622, 0.8322], ["O", 0.0377, 0.0438, 0.5402], ["Si", 0.3079, 0.822, 0.5588], ["O", 0.2009, 0.986, 0.9447], ["O", 0.9792, 0.4679, 0.9786], ["O", 0.7468, 0.24, 0.6252], ["O", 0.7077, 0.3141, 0.694], ["O", 0.6452, 0.6398, 0.4544], ["Si", 0.5066, 0.0715, 0.8223], ["O", 0.3384, 0.8283, 0.6068], ["Si", 0.5187, 0.212, 0.8999], ["O", 0.9827, 0.2763, 0.6232], ["Si", 0.9993, 0.1978, 0.9036], ["O", 0.6237, 0.1653, 0.4456], ["Si", 0.8747, 0.1775, 0.6312], ["O", 0.3626, 0.9292, 0.4547], ["O", 0.3161, 0.2166, 0.6794], ["O", 0.8258, 0.2997, 0.53], ["O", 0.3036, 0.6183, 0.642], ["Si", 0.6957, 0.3736, 0.5394], ["O", 0.0629, 0.3688, 0.7919], ["O", 0.9586, 0.7509, 0.7434], ["O", 0.0583, 0.4156, 0.5628], ["O", 0.1655, 0.8329, 0.5505], ["O", 0.767, 0.6833, 0.8168], ["O", 0.4084, 0.8226, 0.8905], ["O", 0.2021, 0.1873, 0.8234], ["O", 0.8544, 0.1976, 0.9034], ["O", 0.7573, 0.6073, 0.9464], ["Si", 0.6592, 0.9787, 0.7483], ["Si", 0.4286, 0.8913, 0.7109], ["Si", 0.9232, 0.3265, 0.495], ["O", 0.6596, 0.2813, 0.7751], ["O", 0.9002, 0.5006, 0.6122], ["O", 0.9948, 0.4615, 0.489], ["O", 0.5153, 0.3309, 0.6494], ["O", 0.0255, 0.6468, 0.5373], ["O", 0.4267, 0.4397, 0.8061], ["Si", 0.0692, 0.5623, 0.9568], ["O", 0.3728, 0.0038, 0.8215], ["O", 0.3673, 0.9379, 0.5369], ["O", 0.46, 0.18, 0.9439], ["Si", 0.8041, 0.5803, 0.6383], ["O", 0.5518, 0.0995, 0.8689], ["O", 0.0359, 0.2914, 0.8678], ["Si", 0.4562, 0.7843, 0.9348], ["O", 0.8649, 0.8615, 0.4439], ["O", 0.8101, 0.3293, 0.969], ["Si", 0.4394, 0.289, 0.6899], ["O", 0.2182, 0.514, 0.5144], ["O", 0.2373, 0.1089, 0.4997], ["O", 0.4199, 0.3102, 0.4546], ["O", 0.8813, 0.0708, 0.5976], ["Si", 0.0629, 0.7072, 0.8887], ["O", 0.444, 0.1897, 0.7997], ["O", 0.3837, 0.6094, 0.7543], ["O", 0.7531, 0.6803, 0.6059], ["O", 0.4075, 0.8636, 0.9751], ["O", 0.1099, 0.6638, 0.6892], ["Si", 0.9819, 0.1168, 0.7139], ["O", 0.7574, 0.8729, 0.7463]]}, "structure_after_r2scan": {"lattice_angstrom": [[11.115, 0.0, 0.0], [0.0, 11.115, 0.0], [0.0, 0.0, 32.51]], "sites_fractional": [["Ga", 0.9627, 0.9517, 0.4227], ["Ga", 0.2927, 0.2594, 0.4197], ["Ga", 0.9683, 0.4546, 0.4271], ["Ga", 0.2662, 0.7999, 0.4287], ["Ga", 0.5355, 0.9814, 0.4395], ["Ga", 0.7297, 0.2446, 0.4174], ["Ga", 0.5038, 0.5355, 0.4321], ["Ga", 0.7444, 0.749, 0.4259], ["P", 0.1319, 0.3704, 0.3892], ["As", 0.3888, 0.1024, 0.3843], ["P", 0.121, 0.8738, 0.3824], ["As", 0.375, 0.6454, 0.3856], ["P", 0.6103, 0.3883, 0.3856], ["As", 0.8713, 0.1173, 0.3838], ["P", 0.6223, 0.8706, 0.3838], ["As", 0.8745, 0.6121, 0.3871], ["Ga", 0.005, 0.2455, 0.3428], ["Ga", 0.2428, 0.9996, 0.3412], ["Ga", 0.005, 0.7416, 0.3424], ["Ga", 0.2487, 0.5076, 0.3438], ["Ga", 0.5007, 0.2483, 0.3423], ["Ga", 0.742, 0.9972, 0.3411], ["Ga", 0.5045, 0.751, 0.34], ["Ga", 0.7417, 0.4975, 0.3419], ["P", 0.125, 0.125, 0.2992], ["As", 0.375, 0.375, 0.2992], ["P", 0.125, 0.625, 0.2992], ["As", 0.375, 0.875, 0.2992], ["P", 0.625, 0.125, 0.2992], ["As", 0.875, 0.375, 0.2992], ["P", 0.625, 0.625, 0.2992], ["As", 0.875, 0.875, 0.2992], ["Ga", 0.0044, 0.0, 0.2564], ["Ga", 0.2456, 0.25, 0.2564], ["Ga", 0.0044, 0.5, 0.2564], ["Ga", 0.2456, 0.75, 0.2564], ["Ga", 0.5044, 0.0, 0.2564], ["Ga", 0.7456, 0.25, 0.2564], ["Ga", 0.5044, 0.5, 0.2564], ["Ga", 0.7456, 0.75, 0.2564], ["P", 0.125, 0.375, 0.2137], ["As", 0.375, 0.125, 0.2137], ["P", 0.125, 0.875, 0.2137], ["As", 0.375, 0.625, 0.2137], ["P", 0.625, 0.375, 0.2137], ["As", 0.875, 0.125, 0.2137], ["P", 0.625, 0.875, 0.2137], ["As", 0.875, 0.625, 0.2137], ["Ga", 0.0044, 0.25, 0.1709], ["Ga", 0.2456, 0.0, 0.1709], ["Ga", 0.0044, 0.75, 0.1709], ["Ga", 0.2456, 0.5, 0.1709], ["Ga", 0.5044, 0.25, 0.1709], ["Ga", 0.7456, 0.0, 0.1709], ["Ga", 0.5044, 0.75, 0.1709], ["Ga", 0.7456, 0.5, 0.1709], ["P", 0.125, 0.125, 0.1282], ["As", 0.375, 0.375, 0.1282], ["P", 0.125, 0.625, 0.1282], ["As", 0.375, 0.875, 0.1282], ["P", 0.625, 0.125, 0.1282], ["As", 0.875, 0.375, 0.1282], ["P", 0.625, 0.625, 0.1282], ["As", 0.875, 0.875, 0.1282], ["Ga", 0.0064, 0.008, 0.0849], ["Ga", 0.2481, 0.2409, 0.0854], ["Ga", 0.003, 0.5034, 0.0849], ["Ga", 0.2383, 0.7536, 0.087], ["Ga", 0.5006, 0.0087, 0.085], ["Ga", 0.7409, 0.253, 0.0816], ["Ga", 0.5128, 0.4926, 0.0844], ["Ga", 0.7452, 0.7474, 0.0866], ["P", 0.1231, 0.3633, 0.0449], ["As", 0.3695, 0.1213, 0.0364], ["P", 0.1259, 0.8796, 0.0439], ["As", 0.3741, 0.6253, 0.0473], ["P", 0.6229, 0.3775, 0.0343], ["As", 0.8859, 0.1383, 0.0414], ["P", 0.6403, 0.8922, 0.0462], ["As", 0.8646, 0.6215, 0.043], ["Ga", 0.9765, 0.2893, 0.9919], ["Ga", 0.2632, 0.965, 0.9946], ["Ga", 0.9756, 0.7776, 0.0059], ["Ga", 0.2684, 0.4693, 0.0105], ["Ga", 0.4794, 0.2615, 0.9902], ["Ga", 0.7777, 0.9958, 0.9984], ["Ga", 0.4925, 0.782, 0.0181], ["Ga", 0.7851, 0.4889, 0.9864], ["O", 0.7578, 0.7372, 0.5078], ["O", 0.8698, 0.875, 0.98], ["O", 0.6961, 0.1037, 0.9659], ["O", 0.9834, 0.6958, 0.8461], ["O", 0.5809, 0.6268, 0.5418], ["Si", 0.279, 0.7894, 0.864], ["Si", 0.4006, 0.7127, 0.7839], ["O", 0.3839, 0.3864, 0.7217], ["O", 0.254, 0.1037, 0.7527], ["Si", 0.9664, 0.6297, 0.7107], ["O", 0.0587, 0.9925, 0.4645], ["O", 0.3939, 0.414, 0.9714], ["O", 0.4156, 0.7653, 0.68], ["Si", 0.6956, 0.6955, 0.9148], ["O", 0.4184, 0.2836, 0.873], ["O", 0.88, 0.1052, 0.6757], ["Si", 0.358, 0.399, 0.8517], ["O", 0.5043, 0.1853, 0.7162], ["Si", 0.9501, 0.3765, 0.7571], ["O", 0.9476, 0.9912, 0.7442], ["O", 0.1016, 0.0929, 0.6943], ["O", 0.5285, 0.6834, 0.806], ["O", 0.3043, 0.7343, 0.8198], ["O", 0.9321, 0.8368, 0.5749], ["O", 0.0301, 0.8218, 0.9137], ["O", 0.0478, 0.2259, 0.9472], ["O", 0.6468, 0.4687, 0.8262], ["Si", 0.8518, 0.7575, 0.841], ["Si", 0.2433, 0.0936, 0.7036], ["Si", 0.6426, 0.2156, 0.7284], ["Si", 0.4352, 0.4697, 0.7584], ["O", 0.735, 0.4866, 0.5126], ["Si", 0.1439, 0.5962, 0.6454], ["O", 0.7111, 0.0888, 0.7338], ["O", 0.9526, 0.243, 0.7356], ["Si", 0.299, 0.1157, 0.7987], ["Si", 0.1125, 0.9418, 0.9067], ["O", 0.5951, 0.7806, 0.9397], ["O", 0.6279, 0.8416, 0.5642], ["O", 0.453, 0.1052, 0.4976], ["O", 0.5445, 0.9379, 0.7131], ["O", 0.6101, 0.632, 0.8804], ["O", 0.3889, 0.831, 0.756], ["O", 0.9827, 0.494, 0.7292], ["O", 0.4172, 0.5444, 0.4792], ["Si", 0.382, 0.7145, 0.6358], ["O", 0.0089, 0.5778, 0.9125], ["O", 0.8515, 0.332, 0.4479], ["O", 0.2136, 0.3944, 0.8497], ["Si", 0.0679, 0.5052, 0.5278], ["O", 0.2247, 0.6956, 0.4683], ["O", 0.8594, 0.6306, 0.6764], ["O", 0.0818, 0.6768, 0.6095], ["O", 0.5879, 0.3054, 0.5098], ["O", 0.8201, 0.4173, 0.7746], ["O", 0.3116, 0.9691, 0.6922], ["O", 0.103, 0.4567, 0.6391], ["O", 0.6834, 0.4832, 0.6523], ["O", 0.5056, 0.6784, 0.614], ["Si", 0.9038, 0.9755, 0.562], ["O", 0.4034, 0.6419, 0.9483], ["O", 0.589, 0.9882, 0.7942], ["O", 0.7919, 0.7749, 0.8873], ["O", 0.8803, 0.8697, 0.8104], ["Si", 0.3396, 0.0139, 0.4989], ["Si", 0.0397, 0.7429, 0.5682], ["O", 0.6443, 0.3821, 0.585], ["O", 0.1946, 0.9064, 0.8669], ["Si", 0.9981, 0.4002, 0.6103], ["O", 0.581, 0.4815, 0.7524], ["Si", 0.884, 0.8667, 0.7599], ["Si", 0.3497, 0.5126, 0.9356], ["O", 0.2058, 0.5011, 0.9527], ["O", 0.7982, 0.9698, 0.5274], ["Si", 0.303, 0.6106, 0.4988], ["Si", 0.6773, 0.4092, 0.7817], ["Si", 0.6754, 0.6165, 0.5048], ["O", 0.6057, 0.9046, 0.4832], ["O", 0.3428, 0.6914, 0.5383], ["O", 0.032, 0.0518, 0.8917], ["O", 0.3806, 0.4989, 0.8881], ["O", 0.2001, 0.6829, 0.8861], ["Si", 0.5136, 0.2251, 0.4784], ["Si", 0.7426, 0.2174, 0.9392], ["Si", 0.648, 0.3418, 0.6431], ["Si", 0.1145, 0.3019, 0.832], ["O", 0.6318, 0.2739, 0.9126], ["O", 0.0871, 0.6743, 0.9822], ["Si", 0.0776, 0.0839, 0.5009], ["Si", 0.6134, 0.7053, 0.583], ["O", 0.0178, 0.2151, 0.4909], ["Si", 0.695, 0.8693, 0.5201], ["Si", 0.6321, 0.6133, 0.8317], ["O", 0.0233, 0.0396, 0.5438], ["Si", 0.292, 0.8137, 0.5587], ["O", 0.1928, 0.9756, 0.9458], ["O", 0.9739, 0.4604, 0.9796], ["O", 0.7282, 0.2256, 0.6264], ["O", 0.6932, 0.3055, 0.6946], ["O", 0.6386, 0.6266, 0.4548], ["Si", 0.4934, 0.0621, 0.8219], ["O", 0.3192, 0.8166, 0.6072], ["Si", 0.5089, 0.2016, 0.8997], ["O", 0.9639, 0.2642, 0.6218], ["Si", 0.9881, 0.184, 0.9044], ["O", 0.611, 0.1554, 0.4469], ["Si", 0.8573, 0.1653, 0.6316], ["O", 0.3585, 0.9305, 0.4565], ["O", 0.3022, 0.2055, 0.6786], ["O", 0.818, 0.2892, 0.5303], ["O", 0.2882, 0.604, 0.6409], ["Si", 0.6902, 0.3669, 0.5397], ["O", 0.0494, 0.3643, 0.7934], ["O", 0.9456, 0.7423, 0.7424], ["O", 0.0463, 0.4048, 0.5625], ["O", 0.1497, 0.8206, 0.5497], ["O", 0.7589, 0.6706, 0.817], ["O", 0.4002, 0.8142, 0.8912], ["O", 0.1893, 0.1791, 0.8225], ["O", 0.8436, 0.1767, 0.9071], ["O", 0.7493, 0.599, 0.9463], ["Si", 0.644, 0.9674, 0.7477], ["Si", 0.4129, 0.879, 0.7101], ["Si", 0.9127, 0.3128, 0.4941], ["O", 0.6463, 0.2693, 0.7754], ["O", 0.8844, 0.4892, 0.6114], ["O", 0.9882, 0.4455, 0.4886], ["O", 0.5006, 0.3223, 0.6498], ["O", 0.0079, 0.6345, 0.536], ["O", 0.4065, 0.429, 0.8062], ["Si", 0.0635, 0.5538, 0.9572], ["O", 0.3589, 0.9958, 0.8213], ["O", 0.3519, 0.9315, 0.5385], ["O", 0.4492, 0.1716, 0.9439], ["Si", 0.7893, 0.5693, 0.6378], ["O", 0.54, 0.0889, 0.8686], ["O", 0.0174, 0.2754, 0.8672], ["Si", 0.4489, 0.776, 0.9353], ["O", 0.8513, 0.856, 0.4438], ["O", 0.8025, 0.3223, 0.9691], ["Si", 0.424, 0.2793, 0.6898], ["O", 0.2063, 0.5088, 0.5147], ["O", 0.2237, 0.1019, 0.5014], ["O", 0.4122, 0.3053, 0.4548], ["O", 0.8624, 0.0537, 0.6001], ["Si", 0.0547, 0.697, 0.889], ["O", 0.4322, 0.1813, 0.7997], ["O", 0.3701, 0.5993, 0.7546], ["O", 0.7377, 0.6704, 0.6061], ["O", 0.4028, 0.8573, 0.9756], ["O", 0.0956, 0.6519, 0.688], ["Si", 0.9687, 0.109, 0.7145], ["O", 0.7436, 0.8626, 0.7464]]}, "definitions": "The barrier for holes is the channel's valence edge less the insulator's, and that for electrons is the insulator's conduction edge less the channel's. By our own rule, the glass's valence edge passes over one filled level for every 20 anions, which in oxides usually puts it 0.2 to 0.7 eV under the highest, and with nitrogen can put it further. Its conduction edge passes over up to as many empty levels that are spread over fewer than ten atoms.", "run_times": ["r²SCAN and HSE06 on the channel's crystal in our DFT code (8 atoms): 49 s on 16 vCPUs (AMD EPYC).", "melt, quench and vibrations of the glass with PET-MAD, 6 runs (117 atoms): 2,438 to 2,602 s each on 4 vCPUs (AMD EPYC).", "r²SCAN relaxation of the glass in our DFT code, 6 runs (117 atoms): 114 to 294 s each on 16 vCPUs (AMD EPYC, Intel Xeon).", "levels of the glass in our DFT code, once with HSE06 and twice with dielectric-dependent PBE0, 6 runs (117 atoms): 205 to 374 s each on 16 vCPUs (AMD EPYC, Intel Xeon).", "melt and quench of the insulator on the channel with PET-MAD, 10 runs (241 atoms): 637 to 1,787 s each on 16 vCPUs (AMD EPYC, Intel Xeon).", "r²SCAN relaxation of the stack in our DFT code, 10 runs (241 atoms): 164 to 292 s each on 16 vCPUs (AMD EPYC, Intel Xeon)."]}